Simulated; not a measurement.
{"formula": "Ti5Nb2Mo4", "space_group": "P-1", "property": "plasma frequency and Fermi velocity", "method": {"name": "r²SCAN", "program": "The DFT code and BoltzTraP2 26.3.1", "known_error": "In our tests on 28 metals, its plasma frequencies missed the measured ones by 13% in the median and were mostly too high, most of all in the magnets Fe and FeSn, at 1.7 and 2.6 times the measured."}, "notes": ["The sums over the Fermi surface are at 300 K, without spin–orbit coupling. The plasma frequency is Drude's, unscreened. All electrons are taken to have one mean free path λ, which isn't calculated. Correlations that make electrons heavier are left out."], "caution": "Some of these results are doubtful; see the notes after them.", "values": {"plasma_frequency_eV": 3.83, "rms_fermi_velocity_1e5_m_per_s": 2.79, "resistivity_times_mean_free_path_1e-16_ohm_m2": 10.5, "lowest_plasma_frequency_eV": 3.58, "highest_plasma_frequency_eV": 4.13, "resistivity_times_mean_free_path_along_best_axis_1e-16_ohm_m2": 8.98, "resistivity_times_mean_free_path_along_worst_axis_1e-16_ohm_m2": 12.4}, "structure": {"cell": {"a": 2.86, "b": 6.76, "c": 9.522, "alpha": 93.28, "beta": 93.94, "gamma": 96.87}, "sites": [["Ti", "1a", 0, 0, 0], ["Ti", "2i", 0.0929, 0.8016, 0.4559], ["Ti", "2i", 0.4379, 0.1132, 0.2744], ["Nb", "2i", 0.3856, 0.2762, 0.8171], ["Mo", "2i", 0.1817, 0.6325, 0.913], ["Mo", "2i", 0.2712, 0.4564, 0.3615]], "relaxed_in": "r²SCAN", "starting_structure": "a calculated one from the Alexandria database"}, "ground_state": {"method": "r²SCAN", "program": "dft", "energy_above_hull_meV_per_atom": 78, "magnetic_order": "none"}, "notes_on_the_results": {"notes": ["The plasma frequency is 4.13 eV at 9° from the normal to the bc plane, 3.77 at 10° from b and 3.58 at 13° from c, with a root mean square of 3.83. On their own k-mesh, these sums have 1.20 states per eV and atom at the Fermi level.", "The resistivity times λ is 8.98 × 10⁻¹⁶ Ω m² at 10° from a, 10.8 at 5° from the normal to the ac plane and 12.4 at 7° from c, with a harmonic mean of 10.5.", "A check of the slopes at some points suggests that the interpolation makes the plasma frequency about 4% too low."]}, "run_times": {"this_property": ["r²SCAN single point with band energies, 23 runs (11 atoms, 240 k-points): from 14 s (bands at 228 k-points) to 87 s (bands at 1,210 k-points) on 16 vCPUs, summing to 11 min.", "BoltzTraP2, band interpolation and Boltzmann transport, 3 runs (11 atoms, 13 bands): from 3 s (228 irreducible k-points) to 13 s (1,682 irreducible k-points) on 4 vCPUs (Intel Xeon), summing to 21 s.", "BoltzTraP2, band interpolation and Boltzmann transport, 2 runs (11 atoms, 13 bands): 77 s (4,861 irreducible k-points) and 8.0 min (13,314 irreducible k-points) on 32 vCPUs.", "Together these used 7.9 vCPU-hours."]}}